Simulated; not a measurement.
{"formula": "RbAg5Se3", "space_group": "P4/nbm", "property": "orbital make-up of the electronic states", "method": {"name": "r²SCAN, with Löwdin's projections of the states", "program": "our DFT code", "known_error": "In our tests on 61 crystals, our DFT code and VASP agreed within 0.05 eV on a centre and 1 point on a share nine times in ten, but another choice of orbitals often changes a share by 10 to 60% of itself, and typically moves a centre by 0.1 eV, or by 0.3 for an early metal's d and 0.7 for a metal's p."}, "notes": ["Our DFT code projects the states on free atoms' orbitals, made orthogonal by Löwdin's method, and our own script averages over energy, so counts and shares are approximate.", "A shell's centre is the mean energy of the middle 80% of its filled states, over all its element's atoms, and its marks are the means around their 10% and 90% points. Its count includes its share of the bonds, so a formally empty shell has one too.", "Energies are from the Fermi level, and states are counted down to −12 eV, or −17 for Rb 4p and Se 4p. A shell may have gaps between its marks, so its centre is a mean and needn't be a level. Weight in a distant band can pull a mark far out, and the centre too.", "Densities of states are of both spins, and are converged to about 5%, except beside narrow peaks and in dips. Those at the Fermi level are averaged over about 0.1 eV, so beside a steep edge they take in its tail.", "The empty d shell of Rb isn't projected on, though those of Ca, Sr and Ba are. So the other atoms' figures take in part of that weight, and can read up to about a fifth higher than they would beside one of those three.", "The rest of the states lies in shells that aren't named, such as most elements' outer s, or in no orbital, as between the atoms. Most metals' empty p shells aren't projected on, so their neighbours' counts and shares take in part of that weight.", "These states are calculated without spin–orbit coupling, which would split Rb 4p and Se 4p.", "The remaining notes are on the crystal's structure and ground state.", "r²SCAN puts Cu's and Ag's filled d levels too high, so such a compound's gap is typically 0.6 to 1.1 eV too narrow, and can close."], "caution": "Some of these results are doubtful; see the notes after them.", "values": {"filled_shells": {"Rb 4p": {"electrons_per_atom": 6.0, "centre_eV": -11.08, "lower_mark_eV": -11.2, "upper_mark_eV": -11.0}, "Ag 4d": {"electrons_per_atom": 9.8, "centre_eV": -3.94, "lower_mark_eV": -5.0, "upper_mark_eV": -2.5}, "Se 4p": {"electrons_per_atom": 4.9, "centre_eV": -2.56, "lower_mark_eV": -5.4, "upper_mark_eV": -0.4}}, "states_at_the_fermi_level_per_eV_per_atom": 0.055, "mean_states_per_eV_per_atom_in_ranges_from_the_fermi_level": {"−1.5 to 0 eV": 0.67, "−0.3 to 0 eV": 0.52, "0 to 0.3 eV": 0.018, "0 to 1.5 eV": 0.04}, "shares_at_the_fermi_level_percent": {"Se 4p": 75, "Ag 4d": 21, "the rest": 4}, "states_at_the_fermi_level_per_eV_per_atom_of_its_element": {"Ag 4d": 0.021, "Se 4p": 0.12}}, "structure": {"origin_choice": 2, "cell": {"a": 6.001, "c": 11.458}, "sites": [["Rb", "2c", 0.75, 0.25, 0], ["Ag", "2b", 0.25, 0.25, 0.5], ["Ag", "8m", 0.0558, 0.9442, 0.3111], ["Se", "2d", 0.75, 0.25, 0.5], ["Se", "4g", 0.25, 0.25, 0.1758]], "relaxed_in": "r²SCAN", "starting_structure": "a measured one from the Crystallography Open Database"}, "ground_state": {"method": "r²SCAN", "program": "our DFT code", "energy_above_hull_meV_per_atom": 7, "magnetic_order": "none"}, "notes_on_the_results": {"notes": ["Averaged over about 0.1 eV, the curve that gives the ranges' means has 0.179 at its own Fermi level, so the figures at the Fermi level depend much on how the states are smeared and sampled.", "Within 1.5 eV of the Fermi level the density of states, per eV and atom and averaged over about 0.1 eV, is highest (0.93) at −1.10 eV. It stays above half of that from −1.53 to −0.12 eV, which reaches beyond those 1.5 eV. Within 1.5 eV of the Fermi level it is lowest (0.016) at +0.20 eV."]}, "run_times": {"this_property": ["Our DFT code, r²SCAN single point with density of states (18 atoms, 108 k-points, 726-point k-mesh for the density of states): 34 s on 16 vCPUs (AMD EPYC)."]}}